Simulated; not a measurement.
{"formula": "TlPuBr6", "space_group": "R-3", "property": "relaxed structure and formation energy", "method": {"name": "r²SCAN+rVV10", "program": "dft", "known_error": "On compounds of Pa to Cm in our tests, with or without rVV10, it missed over 50 measured formation enthalpies by 0.07 to 0.08 eV per atom and 147 volumes by 2.2% on average."}, "notes": ["A learned potential took the relaxation's first steps, and DFT finished it. No distortion of lower symmetry was looked for, except any that an order of spins or orbitals brings, so the crystal may be unstable against one.", "The values with spin–orbit coupling rest on a further run, with no atom moved and the spins started along c. All the others leave it out. With Pa to Cm we haven't tested the coupling's effect on the formation energy against measurement, and it can differ much between functionals and between programs.", "The hull is built from a list of measured and predicted phases of these elements, in the same method. Most of those were relaxed by a learned potential and then loosely by DFT, which in a few left the potential's cell as it was.", "In our tests the cohesive energies of Th to Cm missed by up to 1 eV per atom.", "Without spin–orbit coupling, which lowers free atoms of Tl, Pb, Bi and Po, the cohesive energy is too high.", "The density takes Pu's mass number as 244.", "Our list of phases has no other structure of this formula, so none was compared.", "A partly filled 5f shell has several states in r²SCAN, and a calculation can end in one that is up to 0.1 eV per atom above the lowest, with another gap and another ranking of the magnetic orders. An order of the 5f electrons can distort a crystal far more here than it really does: in our tests it strained a cubic one by 3.5%.", "The moments on plutonium are the spins alone, without the orbital moment, which opposes the spin and is usually as large or larger. The real moments on plutonium, and their order, may be quite different, or they may vanish.", "Plutonium has no stable isotope, so this crystal is radioactive.", "Its gap is called direct or indirect in the zone of the magnetic cell, which is twice as large as the crystal's primitive cell and folds its bands. r²SCAN puts the filled 5f levels of plutonium too high and the empty ones too low, so the real gap may be much wider than r²SCAN's, as it was by 1.5 to 2 eV in our tests of three dioxides.", "r²SCAN+rVV10 can choose the wrong magnetic order, or give one to a crystal that really has none."], "caution": "Some of these results are doubtful; see the notes after them.", "values": {"formation_energy_eV_per_atom": -1.179, "energy_above_hull_meV_per_atom": 86, "cohesive_energy_eV_per_atom": 3.05, "band_gap_eV": 0.9, "gap_is_direct": true, "least_direct_gap_eV": 0.9, "density_g_per_cm3": 5.86, "volume_Å3_per_atom": 32.84, "magnetic_order": "antiferromagnetic", "kind_of_order_is_decided_in_this_method": false, "net_moment_μB_per_formula_unit": 0.0, "formation_energy_with_spin_orbit_eV_per_atom": -1.188, "band_gap_with_spin_orbit_eV": 0.94, "dimensions_of_bonding": 3, "is_polar": false, "nearest_neighbours_Å": {"Pu–Br": 2.68, "Tl–Br": 3.59}, "neighbours": {"Tl": "12 Br (6 at 3.59 and 6 at 3.83 Å) [TlBr₁₂ cuboctahedron]", "Pu": "6 Br at 2.68 Å [PuBr₆ octahedron]", "Br": "1 Pu at 2.68 Å and 2 Tl at 3.59 and 3.83 Å"}, "lowest_mixture_of_other_formulas": [{"formula": "PuBr4", "space_group": "C2/c", "share_of_atoms": 0.469, "formation_energy_eV_per_atom": -1.583, "structure_is_by_analogy": true}, {"formula": "Tl2PuBr6", "space_group": "P2_1/c", "share_of_atoms": 0.281, "formation_energy_eV_per_atom": -1.346, "structure_is_from": "Alexandria"}, {"formula": "TlBr3", "space_group": "C2/m", "share_of_atoms": 0.25, "formation_energy_eV_per_atom": -0.577, "structure_is_by_analogy": true}], "energy_above_that_mixture_meV_per_atom": 86}, "structure": {"cell": {"a": 10.091, "c": 8.937}, "sites": [["Tl", "3a", 0, 0, 0], ["Pu", "3b", 0, 0, 0.5], ["Br", "18f", 0.0542, 0.2351, 0.6779]], "relaxed_in": "r²SCAN+rVV10", "before_relaxation": {"source": "a calculated one from the Alexandria database", "space_group": "C2/m", "cell": {"a": 7.757, "b": 12.074, "c": 7.326, "beta": 105.52}, "sites": [["Tl", "2a", 0, 0, 0], ["Pu", "2d", 0, 0.5, 0.5], ["Br", "4i", 0.2439, 0, 0.6859], ["Br", "8j", 0.1833, 0.3422, 0.7364]]}}, "notes_on_the_results": {"notes": ["The crystal's relaxation began in space group C2/m with 8 atoms in the primitive cell, and didn't keep that symmetry, though it ended within 0.03 Å of some that it had lacked.", "Through its 12 Br, Tl shares faces with 2 Pu, edges with 6 Tl, and corners with 6 Pu. Through its 6 Br, Pu shares faces with 2 Tl, and corners with 6 Tl.", "The formation energy is relative to hcp Tl, distorted δ-Pu (not its usual form, antiferromagnetic in r²SCAN+rVV10, unlike the real metal) and solid Br₂.", "The magnetic order is undecided, since the lowest states are too close to rank with confidence.", "The gap depends on the order: in r²SCAN+rVV10 and on the same k-points, another state, with a net moment of 3.0 μB per formula unit, has a gap that is 0.05 eV narrower.", "Spin–orbit coupling changes the gap by at most a third, and on average narrows the direct gaps by under a third of the least one, so the bands are taken not to be inverted by it."]}, "run_times": {"relaxation_and_ground_state": ["The learned potential PET-OMat, first guess at the structure, which DFT may not use (8 atoms): 8 s on 4 vCPUs (AMD EPYC).", "r²SCAN+rVV10 single point, 7 runs (8 atoms, spin-polarised): from 50 s (48 k-points, light settings) to 2.6 min (24 k-points) on 4 vCPUs (Intel Xeon), summing to 9.2 min.", "r²SCAN+rVV10 single point, 16 runs (spin-polarised): from 13 s to 4.8 min (both of those: 16 atoms, 24 k-points, light settings) on 16 vCPUs, summing to 13 min.", "r²SCAN+rVV10 relaxation, 8 runs (spin-polarised): from 39 s (8 atoms, 144 k-points, 2 steps) to 70 min (16 atoms, 48 k-points, 30 steps) on 16 vCPUs (Intel Xeon), summing to 1.9 h.", "r²SCAN+rVV10 single point with band energies, 3 runs (16 atoms, spin-polarised): from 39 s (24 k-points, bands at 11 k-points) to 2.2 min (80 k-points, bands at 154 k-points) on 16 vCPUs, summing to 4.9 min.", "r²SCAN+rVV10+SOC single point with band energies, 2 runs (16 atoms, 24 k-points): 4.9 min (bands at 11 k-points) and 39 min (with a search for the band edges over many further k-points) on 16 vCPUs (Intel Xeon).", "Together these used 47 vCPU-hours."]}}